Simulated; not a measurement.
{"formula": "CuAu7Al2", "space_group": "I4/mmm", "property": "band gap", "method": {"name": "HSE06, without phonons or spin–orbit coupling", "program": "dft", "known_error": "In our tests HSE06 closed several narrow gaps, of up to 0.3 eV, and an optical one of 0.75 eV. A zero can also be false where the real crystal has a lower symmetry."}, "values": {"band_gap_eV": 0.0, "band_gap_with_spin_orbit_eV": null}, "structure": {"cell": {"a": 4.2, "c": 19.859}, "sites": [["Cu", "2a", 0, 0, 0], ["Au", "2b", 0, 0, 0.5], ["Au", "4d", 0, 0.5, 0.25], ["Au", "8g", 0, 0.5, 0.0958], ["Al", "4e", 0, 0, 0.3278]], "relaxed_in": "r²SCAN", "starting_structure": "a calculated one from the Alexandria database"}, "ground_state": {"method": "r²SCAN", "program": "dft", "energy_above_hull_meV_per_atom": 36, "band_gap_eV": 0.0, "band_gap_with_spin_orbit_eV": 0.0, "magnetic_order": "none"}, "notes_on_the_results": {"notes": ["HSE06 with spin–orbit coupling wasn't run, since so plain a metal would have no gap with it either."]}, "run_times": {"this_property": ["HSE06 single point with band energies (10 atoms, 147 k-points, bands at 9 k-points): 38 s on 16 vCPUs (AMD EPYC)."]}}